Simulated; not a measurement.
{"step": "W(CO)5* → W(CO)4* + CO*", "face": "W(110)", "about": "Part of a network of reactions for the thermal atomic layer deposition of W on itself. The slab was cut from the crystal at rev-vdW-DF2's lattice (a = 3.172 Å), and is 6.7 Å thick, with its lowest 50% of atoms held. In rev-vdW-DF2's tests of this slab with Cl, CO and an adatom, a finer k-mesh than the energies' moved an energy of adsorption by up to 0.04 eV (2.1%), a wider cell (where the site was the same) by 0.010 eV (0.5%), and more held layers by 0.02 eV (0.8%), where the percentages are of those energies' mean size.", "method": "Plane-wave PAW DFT in our DFT code. rev-vdW-DF2 made the structures and vibrations, from starts that learned potentials proposed, and r²SCAN+rVV10, optB88-vdW and RPBE are single points on those structures. optB88-vdW is close kin to rev-vdW-DF2, so their agreement shows little, and RPBE has no dispersion, so it binds large fragments too weakly. A star marks what is adsorbed. Each fragment is alone in its cell on a clean face, where a film that grows is crowded and rough. Energies are electronic, with no zero-point energy unless they say so. The slab is W100, with its lowest 50 atoms held, in a cell of 1.78 nm² by 25 Å, with a dipole correction. Its k-mesh is 2×2 shifted for structures and 3×3 shifted for energies, which are extrapolated from a Gaussian smearing of 0.2 eV. Each energy had a search for lower electronic states. rev-vdW-DF2's also tested for a magnet, and the other methods have spin only where it found one. Wavenumbers are with the slab held still, so by the reduced mass the stretch of a bond to one of its atoms is too low, by up to about half where that atom is much the lighter. Reactants and products are each at their lowest found, and apart, from runs that aren't among those timed here. Atoms count as bonded within 1.22 times the sum of their covalent radii plus 0.1 Å, and hollows of different stacking aren't told apart.", "search": "The learned potential PET-MAD began 18 scans and 40 guesses with the bonds half made, and refined the lowest, which it also tried at 24 other places. Another learned potential climbed from 32 copies of the lowest tops. DFT tried 2 of the lowest paths, and a lower one may exist. Moves between sites and conformers are taken to be faster than the step. One calculator jumped between all these structures, which is the likely cause of any warning on its trajectory's energy.", "known_errors": ["Against 15 barriers of small molecules on Ru, Rh, Ir and NiAl, derived from measurements (three are those of functionals that match molecular beams, one of them RPBE), the mean absolute error was 0.41 eV (46% of the mean size) in rev-vdW-DF2, 0.50 (55%) in r²SCAN+rVV10, 0.35 (39%) in optB88-vdW and 0.16 (18%) in RPBE. On average rev-vdW-DF2 put the 7 from the gas 0.56 eV (77%) too low, the 5 splittings on the surface 0.29 eV (31%) too low and the 3 recombinations 0.28 eV (22%) too high. In rev-vdW-DF2, 29 differences between them of over 0.2 eV (0.87 on average) were 58% off, and 86% had the right sign. So rev-vdW-DF2 missed our pass mark (0.2 eV and 25%, with differences under 50% off and 85% right in sign). RPBE met it. Trends between faces are barely tested. No measured case had a halogen, a precursor or a large ligand, or was on Mo or a silicide.", "In all 26 whole reactions that were checked against tabulated enthalpies (of metal halides, carbonyls and RuO₄), all four methods put the way from the gaseous precursor to the film too far uphill, by a mean 1.6 to 1.9 eV a molecule (47% to 57% of the mean size). Their spread doesn't show this error, and how it's shared among the steps is unknown.", "A random 162 steps were searched again on PET-MAD alone, about three times as hard and from another seed. In rev-vdW-DF2 its top was over 0.1 eV lower (about 14% of a typical barrier) in 24, and that much higher in 11. Only 10 of the lower ones were converged saddles that lead to the products, and those were at most 0.5 eV lower.", "As a test of the program alone, VASP made r²SCAN+rVV10 single points on the same structures for 1099 steps of smaller fragments without spin. Its barriers differed from our DFT code's by a mean 0.004 eV (0.6% of their mean size), and by at most 0.03."], "outcome": "The top is a saddle that was converged on DFT's forces, with a negative curvature along its mode. DFT relaxations from its two sides gave the structures before and after it. Those could stop at 0.05 eV/Å, so either may be a shelf and no true minimum.", "top_above_the_reactants_eV": {"rev-vdW-DF2": 0.2, "r²SCAN+rVV10": 0.26, "optB88-vdW": 0.17, "RPBE": 0.05, "range": "0.21 eV, 124% of their mean size (0.09 eV without RPBE)"}, "reaction_energy_eV": {"rev-vdW-DF2": -0.48, "r²SCAN+rVV10": -0.75, "optB88-vdW": -0.42, "RPBE": -0.36, "range": "0.39 eV, 78% of their mean size (0.33 eV without RPBE)", "signs": "agree"}, "rates": {"about": "By transition-state theory, at kT/h over the highest in free energy of the top and the two sides, with no tunnelling, diffusion or count of equivalent paths. Where two fragments meet, a constant is per site, and is to be multiplied by both coverages. The adsorbate's atoms vibrate harmonically on a rigid slab, with imaginary modes and those under 50 cm⁻¹ raised to that, which understates the entropy of what is loosely bound.", "°C": [200, 300, 400], "forward": {"rev-vdW-DF2_zero_point_change_to_the_top_eV": 0.0, "rev-vdW-DF2_prefactor_over_the_top_at_300_°C_per_s": "4.1e+12", "log10_rate_constant_per_s": {"rev-vdW-DF2": [10.4, 10.8, 11.0], "r²SCAN+rVV10": [9.7, 10.2, 10.6], "optB88-vdW": [10.7, 11.0, 11.3], "RPBE": [12.0, 12.1, 12.2], "range": [2.3, 1.9, 1.6], "range_without_RPBE": [1.0, 0.8, 0.7]}}, "backward": {"rev-vdW-DF2_zero_point_change_to_the_top_eV": -0.01, "rev-vdW-DF2_prefactor_over_the_top_at_300_°C_per_s": "3.3e+13", "log10_rate_constant_per_s": {"rev-vdW-DF2": [6.2, 7.5, 8.5], "r²SCAN+rVV10": [2.8, 4.7, 6.1], "optB88-vdW": [7.2, 8.4, 9.2], "RPBE": [9.1, 9.9, 10.5], "range": [6.3, 5.2, 4.4], "range_without_RPBE": [4.4, 3.7, 3.1]}}}, "in_rev-vdW-DF2": {"apart": {"W(CO)5*": "W to 4 W; C to 3 W (×4); O to 1 W (×2)", "W(CO)4*": "W to 4 W; C to 2 W; C to 3 W (×2); O to 1 W (×2); C to 1 W", "CO*": "C to 2 W; O to 1 W"}, "along_the_path": {"before": {"eV_against_the_top_on_the_structures_mesh": -0.19, "parting_W1–C4_Å": 2.65, "bonded": "W to 4 W; C to 3 W (×4); O to 1 W (×2)"}, "top": {"eV_against_the_top_on_the_structures_mesh": 0.0, "parting_W1–C4_Å": 3.41, "bonded": "W to 4 W; C to 1 W; C to 3 W (×3); O to 1 W (×2)"}, "after": {"eV_against_the_top_on_the_structures_mesh": -0.03, "parting_W1–C4_Å": 3.85, "bonded": "W to 4 W; C to 1 W; C to 3 W (×3); O to 1 W (×2)"}}, "at_the_top": {"bonds_to_the_slab_Å": {"W1–W(s)": [2.63, 2.74, 2.94, 3.14], "C4–W(s)": [2.02], "C6–W(s)": [2.15, 2.27, 2.37], "O7–W(s)": [2.01], "C8–W(s)": [2.13, 2.26, 2.46], "C10–W(s)": [2.17, 2.3, 2.32], "O11–W(s)": [2.03]}, "own_bonds_Å": {"W1–C2": 2.07, "C2–O3": 1.15, "C4–O5": 1.17, "W1–C6": 2.16, "C6–O7": 1.36, "W1–C8": 2.35, "W1–O9": 2.13, "C8–O9": 1.29, "W1–C10": 2.04, "C10–O11": 1.35}, "bader_charge_e": -3.16, "bader_charges_e": {"W1": 1.32, "C2": 0.88, "O3": -1.06, "C4": 0.62, "O5": -1.12, "C6": -0.33, "O7": -1.02, "C8": -0.07, "O9": -1.06, "C10": -0.28, "O11": -1.03}, "work_function_eV": {"clean": 5.04, "with_it": 5.31}, "d_band_centre_of_the_bonded_atoms_when_clean_eV": 0.01, "largest_move_of_a_slab_atom_Å": 0.21, "wavenumbers_cm-1": "55i 34 58 62 100 115 144 167 174 183 251 294 343 354 360 363 369 376 388 391 394 408 421 421 429 461 525 556 1022 1075 1255 1834 2007", "structure_Å": "W1 0.00 0.00 2.09; C2 -0.13 -0.95 3.92; O3 -0.25 -1.57 4.88; C4 3.18 1.23 1.98; O5 2.79 1.16 3.08; C6 0.66 -2.00 1.59; O7 0.50 -3.25 2.10; C8 -0.03 2.29 1.59; O9 -0.16 1.99 2.83; C10 -1.96 -0.23 1.57; O11 -3.06 -0.82 2.09; W(s) -0.75 -1.33 -0.06; W(s) -1.68 1.30 0.06; W(s) 2.04 -1.31 0.09; W(s) 1.17 1.27 -0.04; W(s) 3.87 1.26 0.08; W(s) 0.21 -3.87 0.21; W(s) 0.18 3.81 0.11; W(s) -3.47 -1.30 0.16"}}, "notes": ["Whatever has over nine atoms other than H is in a wider cell than the rest. Each energy is taken against its own cell's clean slab."], "notes_on_the_results": {"doubts": ["W(CO)4* has a ligand that touches its W only by another atom than the usual C, which is 2.70 Å away."]}, "run_times": ["a search for a fragment's poses with the learned potential PET-MAD (111 atoms): 1,071 s on 16 vCPUs (Intel Xeon).", "a search for a step's saddles with the learned potential PET-MAD (111 atoms): 989 s on 16 vCPUs (AMD EPYC).", "rev-vdW-DF2 search for a saddle and its ends in our DFT code, with the learned potential PET-MAD choosing the steps, 2 runs (111 atoms): 1,417 to 1,425 s each on 16 vCPUs (AMD EPYC, Intel Xeon).", "rev-vdW-DF2 relaxation of a slab in our DFT code (100 atoms): 89 s on 16 vCPUs (AMD EPYC).", "rev-vdW-DF2 single point on a slab in our DFT code, with a search for lower electronic states, 3 runs (100 to 111 atoms): 66 to 1,960 s each on 16 vCPUs (AMD EPYC, Intel Xeon).", "r²SCAN+rVV10 single point on a slab in our DFT code, with a search for lower electronic states, 2 runs (100 to 111 atoms): 385 to 476 s each on 16 vCPUs (AMD EPYC).", "optB88-vdW single point on a slab in our DFT code, with a search for lower electronic states, 2 runs (100 to 111 atoms): 110 to 130 s each on 16 vCPUs (AMD EPYC).", "RPBE single point on a slab in our DFT code, with a search for lower electronic states, 2 runs (100 to 111 atoms): 159 to 184 s each on 16 vCPUs (AMD EPYC, Intel Xeon).", "searches for saddles and their ends with a learned potential, and not DFT (111 atoms): 20 s on one shared H100.", "rev-vdW-DF2 force constants of an adsorbate by finite differences in our DFT code, 2 runs (111 atoms): 1,031 to 2,574 s each on 16 vCPUs (AMD EPYC, Intel Xeon)."]}